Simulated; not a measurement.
{"formula": "SrIrCu", "space_group": "Imma", "property": "Bader charges", "method": {"name": "r²SCAN, with Bader's analysis of the density", "program": "our DFT code", "known_error": "In our tests on over 100 crystals, our DFT code's and VASP's mean charges of an element differed by 0.01 e in the median, and by about 0.3 e at most, in perchlorates, where our DFT code's match a calculation with all the electrons."}, "notes": ["A Bader charge is not an oxidation state: in a salt it's usually smaller, and in an alloy it also counts how the atoms share the space.", "Our own script averages the atoms' charges, and gives any maximum of the density on a bond between two like atoms of a non-metal or metalloid to those atoms.", "Electrons between the atoms, as in an electride, count as an atom's unless the density has a maximum there.", "The values leave out spin–orbit coupling.", "The remaining notes are on the crystal's structure and ground state.", "The magnetic orders were compared without spin–orbit coupling, which is strong on Ir, and can change which is lowest."], "caution": "The crystal's structure or ground state is in some doubt; see the notes after the results.", "structure": {"cell": {"a": 5.354, "b": 5.456, "c": 7.651}, "sites": [["Sr", "4e", 0, 0.25, 0.6193], ["Ir", "4c", 0.25, 0.25, 0.25], ["Cu", "4a", 0, 0, 0]], "relaxed_in": "r²SCAN", "starting_structure": "a calculated one from the Alexandria database"}, "values": {"mean_charges_e": {"Sr": 1.28, "Ir": -1.08, "Cu": -0.2}, "mean_basin_volumes_Å3": {"Sr": 16.7, "Ir": 23.5, "Cu": 15.7}}, "ground_state": {"method": "r²SCAN", "program": "our DFT code", "energy_above_hull_meV_per_atom": 54, "magnetic_order": "ferromagnetic"}, "notes_on_the_results": {"notes": ["The remaining notes are on the crystal's structure and ground state.", "DFT often gives a metal weak moments that the real one lacks, so this one's may not be real."]}, "run_times": {"this_property": ["Our DFT code, r²SCAN single point with Bader charges (6 atoms, 10×10×10 k-mesh, spin-polarised): 23 s on 16 vCPUs (AMD EPYC)."]}}